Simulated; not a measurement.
{"defect": "interstitial H", "place": "0.4 Å into the amorphous Al₂O₃ from interface 1, monolayer MoS₂ under amorphous Al₂O₃", "stack": "amorphous Al₂O₃ on monolayer MoS₂", "series": ["interstitial H in a stack of amorphous Al₂O₃ on monolayer MoS₂, by its depth at interface 1, monolayer MoS₂ under amorphous Al₂O₃"], "model": "The clean cell has 210 atoms and is 12.7 × 11.0 Å in the plane. It repeats 6 Å of monolayer MoS₂ and 13 Å of amorphous Al₂O₃, with no vacuum. The periodic stack alternates unstrained monolayer MoS₂ with amorphous Al₂O₃, whose outermost O atoms are 11 Å apart, across van der Waals gaps. The oxide's faces have 2.9 hydroxyl groups per nm². The oxide was melted and quenched alone, between flat walls, on the learned potential NEP89, and then annealed on the learned potential PET-MAD, while a restraint kept the film from polarising along the normal. This one was chosen from 8 that r²SCAN+rVV10 relaxed, by their energies, gaps, built-in fields and odd coordinations. r²SCAN+rVV10 aged it by keeping whichever of 168 local disturbances lowered it, and relaxed its atoms and its period. It is one model of many possible local structures. The disorder of so small a cell leaves a built-in field of about 0.4 V/nm in the film, in HSE06, which shifts its levels with depth.", "method": "Plane-wave PAW DFT in our DFT code, with waves that fade out about a cutoff of 510 eV and end at 561, the one k-point (¼, ¼, ¼) and 0.01 eV of Gaussian smearing. The meta-GGA r²SCAN and the screened hybrid HSE06 each relaxed all the atoms, at a fixed lattice. In this stack r²SCAN has rVV10 and HSE06 has D3(BJ), and the others have no dispersion. In the model that corrects for periodic images, the sheet has its bulk crystal's permittivities over one layer's spacing, and a further 0.6 Å of vacuum, with smoothed edges, parts it from the insulator on each side. That width was fitted to the far atoms' potentials in 58 charged states of such stacks with glasses, and in five with h-BN. The learned potential PET-MAD, which knows no charge, relaxed 74 starts near this site and proposed 28 forms. Rough neutral single points, and then the relaxed states' orbitals, suggested which charges could be stable with the Fermi level between about -0.6 and 3.7 eV on HSE06's scale below. No charge past ±4 was tried, nor past ±2 in a cell that differs from the clean one only by an O atom or an added H. r²SCAN relaxed the likeliest forms, and some that were built by rule, with the charge +1, 0 or −1. In each charge that it held, it also relaxed any new form among the lowest two that another learned potential found from those forms and 32 or more distortions. That search had two rounds, whose starts and forms are counted together, repeats included. The second had more and other distortions, and handed up to twice as many forms to r²SCAN. HSE06 relaxed the lowest of them and further starts, with the charge +1, 0 or −1. Each charge's lowest state was then solved again, in every functional, with a free spin and a search for lower electronic states. A charge counts only if it stays at the defect. Its periodic images are removed by this study's own solution of Komsa and Pasquarello's model, with a Gaussian charge and a fitted dipole between layers of calculated permittivity, lined up at the far atoms. As a check, HSE06 relaxed each state again in a cell of twice the area, without that search. A layer's band edges are calculated apart, in the same functional on a k-mesh, and lined up by the potential at its inner atoms. They are the bulk material's, and lack a thin layer's confinement, though a monolayer's are those of the lone sheet. A crystal's have r²SCAN's shift from spin–orbit coupling, which nothing else has, and a glass's lie in the tails of its bands. No energy has vibrations or temperature.", "known_errors": "Against 10 measured levels of dangling bonds at Si and SiC under SiO₂, HSE06 was 0.58 eV off on average (28% of the gap). That failed our check, as it did no better between like cases than predicting no change. On Si its +1/0 levels were on average 0.31 eV too low (28%), and its 0/−1 levels 0.13 eV too high (12%). On SiC those of a C adatom over a second-layer C, which may not be the measured centre, were 2.01 eV too high (62%). Against 46 measured levels of main-group defects in bulk crystals, placed in the middle of such stacks' channels, HSE06 gave a value for 43, and was 0.13 eV off on average (7% of the gap). That missed our marks, but beat predicting no change between like cases. Against 24 measured levels of transition metals placed likewise, HSE06 was 0.18 eV off on average (13% of the gap). That passed our check. Against 9 measured levels in insulators, which are less surely assigned, HSE06 gave a value for 7, and was 0.54 eV off on average (8% of the insulator's calculated gap), mostly too low. That missed our marks, but beat predicting no change between like cases. Against 36 measured valence offsets at insulators, HSE06 was 0.73 eV off on average (36% of their size), mostly too low. That missed our marks, but beat predicting no change between like cases. HSE06's isotropic hyperfine couplings were a median of 22% from 9 measured ones. That missed our marks, but beat predicting no change between like cases. This stack's HSE06 barrier for holes from MoS₂ into amorphous Al₂O₃, as a mean over its interfaces, is 2.48 eV (75%) under one laboratory's measurement, which was probably on sapphire. A 4×4 k-mesh moved r²SCAN's formation energies of seven defects by up to 0.03 eV (about 1%) in a stack on Si that is 12 Å wide, and a Si vacancy's by 0.18 eV (about 5%) in one of 11 Å. The search for forms had one round unless the method says two, and it can miss a lower one, above all in a glass. After one round, a harder search put some charge over 0.1 eV lower in r²SCAN in 18 of 70 random defects, by 0.55 eV on average (19% of those formation energies) and up to 1.3. After two, a third round did so in 8 of 50 others, by 0.47 eV on average (23% of those formation energies) and up to 1.0. A state with fewer than two unpaired electrons had our DFT code's light search for lower electronic states, and its standard one lowered none of 180 such states. In 139 defects, VASP's r²SCAN levels on the same structures differed by 0.02 eV on average (0.8% of the first layer's HSE06 gap).", "notes": ["The defect may have further levels in its own layer's wider gap, since a charge whose orbital lies in the bands of monolayer MoS₂ can't be kept on it here.", "At a level outside the gap of monolayer MoS₂, one of the two charges would in time give its carrier to those bands. It stays at the defect here, since this thin cell's gap is wider or its own atoms hold it."], "conventions": "Edges, levels and orbitals count from each functional's own valence edge of monolayer MoS₂, where that layer comes nearest to the defect. A formation energy has the Fermi level there, and exchanges atoms with H₂ molecules. Atoms keep their numbers in the clean stack. The near atoms' places count from the defect's centre, with z across the layers. Each is at its periodic image nearest that, so a bond may cross the cell's edge. An IAO charge is an atom's charge in our DFT code's intrinsic atomic orbitals. A distortion leaves out any shift of the whole sheet against the film.", "band_edges_eV": {"HSE06": {"monolayer MoS₂": {"valence": 0.0, "conduction": 2.12}, "amorphous Al₂O₃": {"valence": -0.56, "conduction": 4.88}}, "HISS": {"monolayer MoS₂": {"valence": 0.0, "conduction": 2.14}, "amorphous Al₂O₃": {"valence": -1.08, "conduction": 5.43}}, "TASK": {"monolayer MoS₂": {"valence": 0.0, "conduction": 1.76}, "amorphous Al₂O₃": {"valence": -0.05, "conduction": 6.07}}, "r²SCAN": {"monolayer MoS₂": {"valence": 0.0, "conduction": 1.73}, "amorphous Al₂O₃": {"valence": -0.04, "conduction": 4.26}}}, "lowest held charges as the Fermi level rises through the gap of monolayer MoS₂": {"HSE06": ["+1"], "HISS": ["+1"], "TASK": ["+1"], "r²SCAN": ["+1"]}, "charge_transition_levels": [{"charges": "+1/−1", "eV": {"HSE06": 2.72, "HISS": 2.82, "TASK": 2.73, "r²SCAN": 2.39}, "against monolayer MoS₂": {"over the conduction edge": ["HSE06", "HISS", "TASK", "r²SCAN"]}, "in_HSE06": {"both_charges_can_be_the_lowest": true, "mass_weighted_distortion_angstrom_root_u": 7.7, "note": "The two charges differ in their bonds, so the distortion and any relaxation energy include that rebonding, which may have a barrier.", "from the edges of monolayer MoS₂, eV": {"over_valence": 2.72, "under_conduction": -0.6}, "from the edges of amorphous Al₂O₃, eV": {"over_valence": 3.28, "under_conduction": 2.16}, "eV in a cell of twice the area": 2.78}}], "charge_states": [{"charge": "+1", "formation_energy_eV": {"HSE06": -2.22, "HISS": -2.33, "r²SCAN": -1.75}, "in_HSE06": {"net_spin_moment_mu_B": 0, "atoms": [{"atom": "H211", "bonds_angstrom": {"O134": 0.964}, "iao_charge": 0.39}, {"atom": "Al88", "bonds_angstrom": {"O140": 1.753, "O127": 1.78, "O124": 1.807, "O167": 1.811}, "bond_angles_degrees": [84.8, 98.3, 104.3, 105.4, 119.1, 146.0], "iao_charge": 1.36, "iao_charge_in_the_clean_stack": 1.33}, {"atom": "O134", "bonds_angstrom": {"H211": 0.964, "Al90": 1.845, "Al82": 1.85}, "bond_angles_degrees": [111.5, 113.2, 134.9], "iao_charge": -0.78, "iao_charge_in_the_clean_stack": -0.93}], "new_bonds_angstrom": {"O134–H211": 0.96}, "broken_bonds_angstrom": {"Al88–O134": 2.86}, "largest_move_of_a_host_atom_angstrom": {"within 5 Å": 0.53, "beyond": 0.21}, "included_correction_for_periodic_images_eV": 0.12, "near_atoms_angstrom": {"H211": [0.0, 0.0, 0.0], "O134": [-0.13, -0.13, 0.95], "Al90": [-1.26, 1.14, 1.66], "Al82": [0.67, -1.67, 1.59], "S13": [1.58, 0.82, -1.99], "S43": [-1.59, 0.82, -2.0], "S4": [-0.02, -1.9, -2.0], "O152": [-0.69, 2.62, 1.06], "O124": [2.36, -1.01, 1.48], "O136": [0.08, -3.01, 0.71], "Al88": [2.43, 0.75, 1.88], "O146": [-2.96, 0.6, 1.17], "H205": [-3.18, 0.75, 0.25], "O127": [2.18, 2.41, 1.3], "Mo12": [0.0, -0.09, -3.54], "O115": [-1.24, 0.78, 3.33], "O154": [0.21, -1.6, 3.28], "O140": [1.56, 0.87, 3.4], "O167": [4.19, 1.18, 1.84]}}, "change of HSE06's formation energy in a cell of twice the area, eV": -0.09, "higher_forms_without_the_electronic_search": {"r²SCAN": [{"eV_higher": 0.14, "net_spin_moment_mu_B": 0, "new_bonds_angstrom": {"O127–H211": 0.97}, "broken_bonds_angstrom": {"Al52–O127": 2.71}}, {"eV_higher": 0.68, "net_spin_moment_mu_B": 0, "new_bonds_angstrom": {"O167–H211": 0.98}, "broken_bonds_angstrom": {"Al88–O167": 2.66}}, {"eV_higher": 0.94, "net_spin_moment_mu_B": 0, "new_bonds_angstrom": {"O124–H211": 0.98}}, {"eV_higher": 1.04, "net_spin_moment_mu_B": 0, "new_bonds_angstrom": {"O193–H211": 1.01}}, {"eV_higher": 1.94, "net_spin_moment_mu_B": 0, "new_bonds_angstrom": {"S24–H211": 1.38}}]}}, {"charge": "−1", "formation_energy_eV": {"HSE06": 3.22, "HISS": 3.32, "r²SCAN": 3.02}, "in_HSE06": {"net_spin_moment_mu_B": 0, "atoms": [{"atom": "H211", "bonds_angstrom": {"S24": 1.39}, "iao_charge": 0.03}], "new_bonds_angstrom": {"S24–H211": 1.39, "Al99–O135": 2.11}, "largest_move_of_a_host_atom_angstrom": {"within 5 Å": 0.39, "beyond": 0.43}, "included_correction_for_periodic_images_eV": -0.02, "near_atoms_angstrom": {"O134": [0.23, 0.07, 1.15], "Al90": [-1.19, 1.06, 1.61], "Al82": [0.6, -1.63, 1.58], "S43": [-1.36, 0.82, -1.91], "S4": [0.22, -1.91, -1.92], "Al88": [2.0, 0.67, 1.72], "S13": [1.8, 0.83, -1.9], "O124": [2.34, -1.12, 1.48], "O152": [-0.87, 2.67, 1.13], "O136": [-0.04, -2.96, 0.73], "O146": [-2.91, 0.46, 1.14], "H205": [-3.12, 0.6, 0.2], "O127": [1.99, 2.43, 1.31], "Mo12": [0.23, -0.1, -3.45], "O115": [-1.31, 0.71, 3.31], "O154": [0.16, -1.72, 3.3], "H211": [4.97, -0.51, -0.8], "S24": [4.98, 0.6, -1.63]}}, "change of HSE06's formation energy in a cell of twice the area, eV": 0.04, "higher_forms_without_the_electronic_search": {"HSE06": [{"eV_higher": 0.04, "net_spin_moment_mu_B": 0, "new_bonds_angstrom": {"S39–H211": 1.39, "Al58–O141": 2.14, "Al99–O135": 2.09}}], "r²SCAN": [{"eV_higher": 0.06, "net_spin_moment_mu_B": 0, "new_bonds_angstrom": {"S13–H211": 1.41, "Al58–O141": 2.13}}, {"eV_higher": 0.56, "net_spin_moment_mu_B": 0, "new_bonds_angstrom": {"Al88–H211": 1.79}}]}}], "charges_tried_and_not_held": {"HSE06": {"0": "the charge or a change of bonds went elsewhere in the stack"}}, "agreement_of_the_functionals": {"formation_energies_of_one_sign": "2 of 2"}, "run_times": ["r²SCAN relaxation in our DFT code, 35 runs (210 to 211 atoms): 71 to 687 s each on 16 vCPUs (AMD EPYC, AMD EPYC 9755, Intel Xeon).", "search of the defect's forms with the learned potential PET-MAD, 2 runs (211 atoms): 398 to 487 s each on 16 vCPUs (AMD EPYC).", "r²SCAN single point with a search for lower states in our DFT code, 7 runs (210 to 211 atoms): 187 to 403 s each on 16 vCPUs (AMD EPYC, Intel Xeon).", "r²SCAN rough single points on the proposed forms in our DFT code, 5 runs (211 atoms): 31 to 107 s each on 16 vCPUs (AMD EPYC, Intel Xeon).", "relaxations with a learned potential, and not DFT, 6 runs (211 atoms): 7 to 17 s each on one shared H100.", "HSE06 relaxation in our DFT code, 5 runs (210 to 211 atoms): 489 to 2,343 s each on 16 vCPUs (AMD EPYC, Intel Xeon, Intel Xeon 6975P-C).", "HSE06 single point with a search for lower states in our DFT code (210 atoms): 40 s on one H200.", "HSE06 single point with a search for lower states in our DFT code, 2 runs (211 atoms): 1,478 to 2,385 s each on 16 vCPUs (AMD EPYC 9755, Intel Xeon).", "HISS single point with a search for lower states in our DFT code, 2 runs (211 atoms): 2,797 to 3,064 s each on 16 vCPUs (Intel Xeon 6975P-C, Intel Xeon Platinum 8488C).", "HISS single point with a search for lower states in our DFT code (210 atoms): 93 s on one H200.", "TASK single point with a search for lower states in our DFT code, 3 runs (210 to 211 atoms): 315 to 588 s each on 16 vCPUs (AMD EPYC, AMD EPYC 9755, Intel Xeon Platinum 8488C).", "HSE06 relaxation in our DFT code (420 atoms): 94 s on one H200.", "HSE06 relaxation in our DFT code, 2 runs (421 atoms): 1,054 to 1,319 s each on 32 vCPUs (AMD EPYC, Intel Xeon)."]}